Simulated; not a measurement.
{"series": "Capture at the (-1/-2) level of v_As in zinc-blende GaAs, alone and with a neighbouring defect", "what_changes": "the neighbour", "about": "These values are gathered from the members' own records, and the series may have further members that aren't given here. A pair of members is compared in the methods that have both. The methods disagree on it if two put it in opposite orders, each by more than any stated margin, and it's otherwise too close to tell if one is within that margin. Signs are counted likewise. A percentage is null where the mean size is within the margin. Agreement between methods doesn't show that they're right.", "quantities": [{"quantity": "the level above the valence band, in eV", "methods_and_checks": ["DFT, in supercells of 120 to 224 sites, with the screened hybrid HSE06, r²SCAN with 1/ε∞ of exact exchange (DD-r²SCAN), the middle-range hybrid HISS and plain r²SCAN. Each has its own band edges and its own curves, along the line between the two charges' minima. A small v is a vacancy. HSE06's levels passed their lab check, missing 55 measured ones, mostly in Si, Ge and GaN, by 0.13 eV on average (10% of the gap), while HISS's and r²SCAN's failed it. HSE06's differences within a host missed by 0.14 eV, nearly their own mean size, its only three in oxides were about 0.4 eV too shallow, and no gate oxide or silicon nitride was checked."], "members": [{"member": "v_As–v_Ga", "note": "-1 is never the stable charge.", "r²SCAN": 0.38}, {"member": "v_As–H_i", "note": "-1 is never the stable charge. Its own record has further notes. The search for starts, in HSE06 or r²SCAN, met a state well under its own lowest v_As–H_i(-2), at this charge or another, in which the host had rearranged further or another defect had formed. That state wasn't taken as a start.", "HSE06": 1.06, "DD-r²SCAN": 1.01, "HISS": 1.23, "r²SCAN": 0.79}, {"member": "Be_Ga–v_As", "note": "-1 is never the stable charge. Its own record has further notes.", "HSE06": 1.09, "HISS": 1.34, "r²SCAN": 0.86}, {"member": "C_As–v_As", "note": "-1 is never the stable charge. Its own record has further notes.", "HSE06": 1.13, "DD-r²SCAN": 1.18, "HISS": 1.45, "r²SCAN": 0.93}, {"member": "O_As–v_As", "note": "-1 is never the stable charge. Its own record has further notes. The search for starts, in HSE06 or r²SCAN, met a state well under its own lowest O_As–v_As(-1), at this charge or another, in which the host had rearranged further or another defect had formed. That state wasn't taken as a start. The search for starts, in HSE06 or r²SCAN, met a state well under its own lowest O_As–v_As(-2), at this charge or another, in which the host had rearranged further or another defect had formed. That state wasn't taken as a start.", "HSE06": 1.06, "DD-r²SCAN": 1.07, "HISS": 1.3, "r²SCAN": 0.83}, {"member": "Mg_Ga–v_As", "note": "Its own record has further notes.", "HSE06": 1.11, "DD-r²SCAN": 1.16, "HISS": 1.38, "r²SCAN": 0.93}, {"member": "Si_As–v_As", "note": "-1 is never the stable charge. Its own record has further notes.", "HSE06": 0.94, "DD-r²SCAN": 1.01, "HISS": 1.28}, {"member": "Zn_Ga–v_As", "note": "-1 is never the stable charge. Its own record has further notes.", "HSE06": 1.08, "DD-r²SCAN": 1.09, "HISS": 1.33, "r²SCAN": 0.85}]}, {"quantity": "the mean of the two charges' relaxation energies, in eV"}, {"quantity": "the classical barrier to capturing an electron, in eV, where the level is in the gap and the curves give one under 2.5"}, {"quantity": "the classical barrier to capturing a hole, in eV, where the level is in the gap and the curves give one under 2.5"}]}